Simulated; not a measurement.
{"material": "amorphous Lu₀.₆Y₀.₄O₁.₅ on GaN", "family": "amorphous insulators on GaN and silicon carbide", "design": {"channel": "GaN", "host": "Lu", "guest": "Y", "share": 0.4, "nitrogen": 0}, "what": "one periodic stack of amorphous Lu₀.₆Y₀.₄O₁.₅ and GaN(0001), with two interfaces", "formula": "Ga120Lu24Y16H18N120O69", "method": "Quenched from the melt with the learned potential PET-MAD, and partly relaxed in r²SCAN with the channel's inner planes held. The barriers use this stack's line-up, HSE06 edges for the channel, and dielectric-dependent PBE0 edges for the vibrating glass. The channel is two mirrored halves, whose backs are capped with hydrogen and face each other across a gap.", "check_against_measurements": {"summary": "Barriers for holes were compared with 18 photoemission values from three groups, mostly of simple oxides on GaN. A change of insulator within one group's values was 0.63 eV off, against 1.03 eV for predicting no change, but among the metal oxides alone it was hardly better than predicting no change. Barriers for electrons failed the same check (1.6 eV off, no better than no change), and oxynitrides, the interface's own dipole and the other properties are unchecked.", "properties": {"barrier for holes": {"bar": "missed, with an error in a change of 0.63 eV, where 0.5 was allowed and predicting no change gives 1.03", "least_change_taken_as_resolved": "0.65 eV"}}, "failed": {"barrier for electrons": "an error in a change of 1.63 eV, against a bar of 0.50 and 1.60 for predicting no change"}}, "known_limit": "Against 12 measured cases on GaN and SiC, ten of this method's conduction edges were within about 0.8 eV, as often high as low. MgO's was about 3 eV too low, and that of an oxide of Al and Ti 1.5 eV too high. So a change in the barrier for electrons between insulators was no better than predicting none.", "caveats": ["By our own rule, a cell is partly crystallised if its cations' strongest Bragg peak is over half a perfect crystal's. Glassy ones have 0.15 to 0.4 of it, and some lie between.", "The hybrid's gaps of these glasses can miss those of real films by about 2 eV either way. Silica's is 9.9 eV against a measured 8.9 (Afanas'ev and Stesmans, 2000), and MgO's barriers on GaN are 2.3 eV for holes and 0.1 for electrons, against a measured 1.2 and 2.8 (Supardan and colleagues, 2019)."], "caution": "Some of these results are doubtful; see the notes after them.", "quench_ps": 14.1, "partly_crystallised": false, "strongest_bragg_peak_of_the_cations": 0.293, "barriers_ev": {"electrons": 1.661, "holes": 0.871}, "r2scan_gap_at_one_k_point_ev": 1.861, "largest_force_left_ev_angstrom": 0.049, "structure_from_learned_potential": {"lattice_angstrom": [[9.567, 5.524, 0.0], [-9.567, 5.524, 0.0], [0.0, 0.0, 45.445]], "sites_fractional": [["Ga", 0.9926, 0.5018, 0.6191], ["Ga", 0.1612, 0.8398, 0.616], ["Ga", 0.9869, 0.9944, 0.6154], ["Ga", 0.1639, 0.3327, 0.6177], ["Ga", 0.3165, 0.6629, 0.6184], ["Ga", 0.331, 0.171, 0.6193], ["Ga", 0.493, 0.5001, 0.6151], ["Ga", 0.657, 0.8304, 0.6168], ["Ga", 0.4902, 0.9952, 0.6175], ["Ga", 0.6589, 0.3312, 0.618], ["Ga", 0.8299, 0.6655, 0.6181], ["Ga", 0.8233, 0.1628, 0.6185], ["N", 0.1549, 0.6675, 0.6032], ["N", 0.3301, 0.0053, 0.6033], ["N", 0.1601, 0.1639, 0.6039], ["N", 0.3251, 0.5013, 0.603], ["N", 0.4886, 0.8272, 0.6036], ["N", 0.4947, 0.333, 0.6031], ["N", 0.6638, 0.6671, 0.6033], ["N", 0.822, 0.9984, 0.6028], ["N", 0.659, 0.1637, 0.6038], ["N", 0.8268, 0.4973, 0.6038], ["N", 0.991, 0.8303, 0.6021], ["N", 0.9937, 0.3329, 0.6055], ["Ga", 0.1651, 0.6664, 0.5604], ["Ga", 0.3334, 0.0013, 0.5604], ["Ga", 0.1667, 0.1665, 0.5606], ["Ga", 0.3321, 0.5006, 0.5601], ["Ga", 0.4983, 0.8323, 0.5605], ["Ga", 0.4994, 0.3325, 0.5603], ["Ga", 0.6673, 0.6671, 0.5603], ["Ga", 0.8316, 0.0, 0.56], ["Ga", 0.6659, 0.1662, 0.5607], ["Ga", 0.833, 0.4998, 0.5607], ["Ga", 0.9987, 0.8324, 0.5597], ["Ga", 0.9992, 0.3334, 0.5612], ["N", 0.0, 0.5, 0.5462], ["N", 0.1667, 0.8333, 0.5462], ["N", 0.0, 0.0, 0.5462], ["N", 0.1667, 0.3333, 0.5462], ["N", 0.3333, 0.6667, 0.5462], ["N", 0.3333, 0.1667, 0.5462], ["N", 0.5, 0.5, 0.5462], ["N", 0.6667, 0.8333, 0.5462], ["N", 0.5, 0.0, 0.5462], ["N", 0.6667, 0.3333, 0.5462], ["N", 0.8333, 0.6667, 0.5462], ["N", 0.8333, 0.1667, 0.5462], ["Ga", 0.0, 0.5, 0.5031], ["Ga", 0.1667, 0.8333, 0.5031], ["Ga", 0.0, 0.0, 0.5031], ["Ga", 0.1667, 0.3333, 0.5031], ["Ga", 0.3333, 0.6667, 0.5031], ["Ga", 0.3333, 0.1667, 0.5031], ["Ga", 0.5, 0.5, 0.5031], ["Ga", 0.6667, 0.8333, 0.5031], ["Ga", 0.5, 0.0, 0.5031], ["Ga", 0.6667, 0.3333, 0.5031], ["Ga", 0.8333, 0.6667, 0.5031], ["Ga", 0.8333, 0.1667, 0.5031], ["N", 0.1667, 0.6667, 0.489], ["N", 0.3333, 1.0, 0.489], ["N", 0.1667, 0.1667, 0.489], ["N", 0.3333, 0.5, 0.489], ["N", 0.5, 0.8333, 0.489], ["N", 0.5, 0.3333, 0.489], ["N", 0.6667, 0.6667, 0.489], ["N", 0.8333, 1.0, 0.489], ["N", 0.6667, 0.1667, 0.489], ["N", 0.8333, 0.5, 0.489], ["N", 0.0, 0.8333, 0.489], ["N", 1.0, 0.3333, 0.489], ["Ga", 0.1667, 0.6667, 0.4459], ["Ga", 0.3333, 1.0, 0.4459], ["Ga", 0.1667, 0.1667, 0.4459], ["Ga", 0.3333, 0.5, 0.4459], ["Ga", 0.5, 0.8333, 0.4459], ["Ga", 0.5, 0.3333, 0.4459], ["Ga", 0.6667, 0.6667, 0.4459], ["Ga", 0.8333, 1.0, 0.4459], ["Ga", 0.6667, 0.1667, 0.4459], ["Ga", 0.8333, 0.5, 0.4459], ["Ga", 0.0, 0.8333, 0.4459], ["Ga", 1.0, 0.3333, 0.4459], ["N", 0.0, 0.5, 0.4319], ["N", 0.1667, 0.8333, 0.4319], ["N", 0.0, 0.0, 0.4319], ["N", 0.1667, 0.3333, 0.4319], ["N", 0.3333, 0.6667, 0.4319], ["N", 0.3333, 0.1667, 0.4319], ["N", 0.5, 0.5, 0.4319], ["N", 0.6667, 0.8333, 0.4319], ["N", 0.5, 0.0, 0.4319], ["N", 0.6667, 0.3333, 0.4319], ["N", 0.8333, 0.6667, 0.4319], ["N", 0.8333, 0.1667, 0.4319], ["Ga", 0.0, 0.5, 0.3888], ["Ga", 0.1667, 0.8333, 0.3888], ["Ga", 0.0, 0.0, 0.3888], ["Ga", 0.1667, 0.3333, 0.3888], ["Ga", 0.3333, 0.6667, 0.3888], ["Ga", 0.3333, 0.1667, 0.3888], ["Ga", 0.5, 0.5, 0.3888], ["Ga", 0.6667, 0.8333, 0.3888], ["Ga", 0.5, 0.0, 0.3888], ["Ga", 0.6667, 0.3333, 0.3888], ["Ga", 0.8333, 0.6667, 0.3888], ["Ga", 0.8333, 0.1667, 0.3888], ["N", 0.1667, 0.6667, 0.3747], ["N", 0.3333, 1.0, 0.3747], ["N", 0.1667, 0.1667, 0.3747], ["N", 0.3333, 0.5, 0.3747], ["N", 0.5, 0.8333, 0.3747], ["N", 0.5, 0.3333, 0.3747], ["N", 0.6667, 0.6667, 0.3747], ["N", 0.8333, 1.0, 0.3747], ["N", 0.6667, 0.1667, 0.3747], ["N", 0.8333, 0.5, 0.3747], ["N", 0.0, 0.8333, 0.3747], ["N", 1.0, 0.3333, 0.3747], ["H", 0.3333, 1.0, 0.3523], ["H", 0.1667, 0.1667, 0.3523], ["H", 0.3333, 0.5, 0.3523], ["H", 0.5, 0.8333, 0.3523], ["H", 0.6667, 0.6667, 0.3523], ["H", 0.6667, 0.1667, 0.3523], ["H", 0.8333, 0.5, 0.3523], ["H", 0.0, 0.8333, 0.3523], ["H", 1.0, 0.3333, 0.3523], ["Ga", 0.0072, 0.501, 0.9994], ["Ga", 0.1762, 0.8396, 0.001], ["Ga", 0.0054, 0.0019, 0.0078], ["Ga", 0.1794, 0.3412, 0.9992], ["Ga", 0.3369, 0.6703, 0.9973], ["Ga", 0.3393, 0.1673, 0.9999], ["Ga", 0.5074, 0.5031, 0.9976], ["Ga", 0.6696, 0.8317, 0.0006], ["Ga", 0.5097, 0.002, 0.9988], ["Ga", 0.6723, 0.3353, 0.0078], ["Ga", 0.8418, 0.6678, 0.9982], ["Ga", 0.8488, 0.1751, 0.9998], ["N", 0.1709, 0.6696, 0.0139], ["N", 0.3453, 0.0052, 0.0145], ["N", 0.1732, 0.1699, 0.0142], ["N", 0.3437, 0.5063, 0.0136], ["N", 0.5048, 0.8361, 0.014], ["N", 0.5046, 0.3361, 0.0141], ["N", 0.675, 0.6672, 0.0134], ["N", 0.8373, 0.002, 0.0143], ["N", 0.6768, 0.169, 0.0137], ["N", 0.8402, 0.5012, 0.0147], ["N", 0.0053, 0.8348, 0.0147], ["N", 0.0114, 0.3374, 0.0146], ["Ga", 0.168, 0.6667, 0.0567], ["Ga", 0.3352, 0.0006, 0.0571], ["Ga", 0.1691, 0.1694, 0.0578], ["Ga", 0.3353, 0.5021, 0.0563], ["Ga", 0.4993, 0.8329, 0.0567], ["Ga", 0.4991, 0.3344, 0.0577], ["Ga", 0.6675, 0.6661, 0.0564], ["Ga", 0.8319, 0.9999, 0.0579], ["Ga", 0.6672, 0.1648, 0.0577], ["Ga", 0.8364, 0.5021, 0.0579], ["Ga", 0.0005, 0.8316, 0.058], ["Ga", 0.002, 0.3344, 0.0571], ["N", 0.0, 0.5, 0.0712], ["N", 0.1667, 0.8333, 0.0712], ["N", 0.0, 0.0, 0.0712], ["N", 0.1667, 0.3333, 0.0712], ["N", 0.3333, 0.6667, 0.0712], ["N", 0.3333, 0.1667, 0.0712], ["N", 0.5, 0.5, 0.0712], ["N", 0.6667, 0.8333, 0.0712], ["N", 0.5, 0.0, 0.0712], ["N", 0.6667, 0.3333, 0.0712], ["N", 0.8333, 0.6667, 0.0712], ["N", 0.8333, 0.1667, 0.0712], ["Ga", 0.0, 0.5, 0.1143], ["Ga", 0.1667, 0.8333, 0.1143], ["Ga", 0.0, 0.0, 0.1143], ["Ga", 0.1667, 0.3333, 0.1143], ["Ga", 0.3333, 0.6667, 0.1143], ["Ga", 0.3333, 0.1667, 0.1143], ["Ga", 0.5, 0.5, 0.1143], ["Ga", 0.6667, 0.8333, 0.1143], ["Ga", 0.5, 0.0, 0.1143], ["Ga", 0.6667, 0.3333, 0.1143], ["Ga", 0.8333, 0.6667, 0.1143], ["Ga", 0.8333, 0.1667, 0.1143], ["N", 0.1667, 0.6667, 0.1284], ["N", 0.3333, 1.0, 0.1284], ["N", 0.1667, 0.1667, 0.1284], ["N", 0.3333, 0.5, 0.1284], ["N", 0.5, 0.8333, 0.1284], ["N", 0.5, 0.3333, 0.1284], ["N", 0.6667, 0.6667, 0.1284], ["N", 0.8333, 1.0, 0.1284], ["N", 0.6667, 0.1667, 0.1284], ["N", 0.8333, 0.5, 0.1284], ["N", 0.0, 0.8333, 0.1284], ["N", 1.0, 0.3333, 0.1284], ["Ga", 0.1667, 0.6667, 0.1714], ["Ga", 0.3333, 1.0, 0.1714], ["Ga", 0.1667, 0.1667, 0.1714], ["Ga", 0.3333, 0.5, 0.1714], ["Ga", 0.5, 0.8333, 0.1714], ["Ga", 0.5, 0.3333, 0.1714], ["Ga", 0.6667, 0.6667, 0.1714], ["Ga", 0.8333, 1.0, 0.1714], ["Ga", 0.6667, 0.1667, 0.1714], ["Ga", 0.8333, 0.5, 0.1714], ["Ga", 0.0, 0.8333, 0.1714], ["Ga", 1.0, 0.3333, 0.1714], ["N", 0.0, 0.5, 0.1855], ["N", 0.1667, 0.8333, 0.1855], ["N", 0.0, 0.0, 0.1855], ["N", 0.1667, 0.3333, 0.1855], ["N", 0.3333, 0.6667, 0.1855], ["N", 0.3333, 0.1667, 0.1855], ["N", 0.5, 0.5, 0.1855], ["N", 0.6667, 0.8333, 0.1855], ["N", 0.5, 0.0, 0.1855], ["N", 0.6667, 0.3333, 0.1855], ["N", 0.8333, 0.6667, 0.1855], ["N", 0.8333, 0.1667, 0.1855], ["Ga", 0.0, 0.5, 0.2286], ["Ga", 0.1667, 0.8333, 0.2286], ["Ga", 0.0, 0.0, 0.2286], ["Ga", 0.1667, 0.3333, 0.2286], ["Ga", 0.3333, 0.6667, 0.2286], ["Ga", 0.3333, 0.1667, 0.2286], ["Ga", 0.5, 0.5, 0.2286], ["Ga", 0.6667, 0.8333, 0.2286], ["Ga", 0.5, 0.0, 0.2286], ["Ga", 0.6667, 0.3333, 0.2286], ["Ga", 0.8333, 0.6667, 0.2286], ["Ga", 0.8333, 0.1667, 0.2286], ["N", 0.1667, 0.6667, 0.2427], ["N", 0.3333, 1.0, 0.2427], ["N", 0.1667, 0.1667, 0.2427], ["N", 0.3333, 0.5, 0.2427], ["N", 0.5, 0.8333, 0.2427], ["N", 0.5, 0.3333, 0.2427], ["N", 0.6667, 0.6667, 0.2427], ["N", 0.8333, 1.0, 0.2427], ["N", 0.6667, 0.1667, 0.2427], ["N", 0.8333, 0.5, 0.2427], ["N", 0.0, 0.8333, 0.2427], ["N", 1.0, 0.3333, 0.2427], ["H", 0.3333, 1.0, 0.2651], ["H", 0.1667, 0.1667, 0.2651], ["H", 0.3333, 0.5, 0.2651], ["H", 0.5, 0.8333, 0.2651], ["H", 0.6667, 0.6667, 0.2651], ["H", 0.6667, 0.1667, 0.2651], ["H", 0.8333, 0.5, 0.2651], ["H", 0.0, 0.8333, 0.2651], ["H", 1.0, 0.3333, 0.2651], ["Lu", 0.8016, 0.9027, 0.8013], ["O", 0.4797, 0.9766, 0.6578], ["O", 0.1894, 0.866, 0.9615], ["O", 0.0157, 0.138, 0.7058], ["O", 0.6051, 0.4735, 0.8417], ["O", 0.8749, 0.6542, 0.96], ["O", 0.1114, 0.572, 0.7747], ["Y", 0.0962, 0.2234, 0.7497], ["Y", 0.003, 0.3286, 0.6829], ["Lu", 0.2748, 0.6173, 0.7423], ["Lu", 0.1512, 0.4423, 0.8075], ["O", 0.6289, 0.0952, 0.7884], ["Y", 0.6517, 0.6482, 0.6817], ["O", 0.0143, 0.4894, 0.9598], ["O", 0.2764, 0.6677, 0.6582], ["O", 0.2475, 0.8608, 0.9002], ["O", 0.9566, 0.9723, 0.6552], ["Y", 0.1123, 0.722, 0.8066], ["O", 0.194, 0.2691, 0.7985], ["Lu", 0.3312, 0.3028, 0.9274], ["Y", 0.283, 0.9489, 0.7443], ["O", 0.4472, 0.8859, 0.8424], ["O", 0.8231, 0.6482, 0.6592], ["O", 0.6122, 0.4725, 0.7145], ["Lu", 0.8047, 0.2455, 0.8104], ["O", 0.6678, 0.8353, 0.9603], ["O", 0.4859, 0.5032, 0.6551], ["Lu", 0.3434, 0.3678, 0.6851], ["O", 0.6413, 0.8177, 0.6583], ["O", 0.8065, 0.0905, 0.8929], ["O", 0.9204, 0.5913, 0.8303], ["O", 0.1398, 0.2435, 0.9014], ["O", 0.6554, 0.322, 0.6584], ["O", 0.1166, 0.424, 0.7245], ["O", 0.3654, 0.5634, 0.7773], ["O", 0.4967, 0.109, 0.7284], ["O", 0.3446, 0.6809, 0.9577], ["Y", 0.2045, 0.0101, 0.8704], ["Y", 0.5833, 0.6329, 0.7518], ["Lu", 0.4023, 0.3757, 0.8152], ["O", 0.1049, 0.8627, 0.7745], ["O", 0.9679, 0.2901, 0.7775], ["Y", 0.7125, 0.0176, 0.9355], ["O", 0.6873, 0.716, 0.9056], ["Lu", 0.1254, 0.7158, 0.6843], ["O", 0.9907, 0.3528, 0.842], ["O", 0.7723, 0.3896, 0.7805], ["O", 0.7906, 0.712, 0.7802], ["O", 0.8164, 0.0686, 0.8289], ["Lu", 0.4953, 0.2914, 0.7459], ["Lu", 0.4569, 0.7983, 0.682], ["O", 0.6418, 0.7918, 0.8358], ["Y", 0.0509, 0.3499, 0.9313], ["Lu", 0.2924, 0.7238, 0.8748], ["O", 0.3713, 0.8471, 0.7755], ["Lu", 0.7408, 0.531, 0.8044], ["O", 0.0426, 0.022, 0.8439], ["O", 0.1151, 0.5403, 0.8999], ["O", 0.5199, 0.502, 0.9573], ["O", 0.2024, 0.3458, 0.9593], ["Lu", 0.1377, 0.0338, 0.6786], ["O", 0.3467, 0.1703, 0.9602], ["O", 0.5386, 0.0275, 0.9579], ["Lu", 0.6495, 0.9719, 0.8594], ["O", 0.3049, 0.2624, 0.7276], ["Y", 0.8166, 0.9819, 0.6878], ["O", 0.3776, 0.5296, 0.8374], ["Y", 0.6177, 0.1445, 0.6859], ["O", 0.3269, 0.1921, 0.6606], ["O", 0.8153, 0.314, 0.7101], ["O", 0.3007, 0.7881, 0.7146], ["Y", 0.0772, 0.6818, 0.9334], ["O", 0.4507, 0.6267, 0.7129], ["Lu", 0.5072, 0.6717, 0.9345], ["O", 0.9375, 0.6604, 0.8991], ["O", 0.8754, 0.1778, 0.9597], ["O", 0.1552, 0.8719, 0.6556], ["O", 0.4831, 0.7619, 0.8929], ["O", 0.6179, 0.8273, 0.7752], ["Y", 0.9929, 0.1724, 0.863], ["O", 0.1161, 0.9025, 0.7134], ["Lu", 0.9395, 0.8001, 0.7427], ["Y", 0.9241, 0.4937, 0.8715], ["O", 0.2199, 0.9197, 0.8304], ["O", 0.634, 0.1839, 0.8464], ["O", 0.5423, 0.4473, 0.7792], ["O", 0.7333, 0.3862, 0.8977], ["O", 0.4917, 0.4446, 0.8986], ["Lu", 0.3601, 0.0106, 0.9361], ["O", 0.632, 0.9697, 0.7087], ["O", 0.985, 0.5065, 0.6617], ["O", 0.7685, 0.7929, 0.7184], ["O", 0.9537, 0.6155, 0.7216], ["O", 0.8151, 0.1541, 0.6602], ["Lu", 0.9299, 0.4291, 0.7491], ["O", 0.2229, 0.6409, 0.8313], ["O", 0.3642, 0.1916, 0.8406], ["O", 0.1746, 0.3394, 0.6585], ["Lu", 0.7993, 0.4793, 0.6872], ["Y", 0.7345, 0.5656, 0.9222], ["Lu", 0.442, 0.7308, 0.8104], ["O", 0.374, 0.1516, 0.9019], ["Lu", 0.1533, 0.0507, 0.8021], ["O", 0.3565, 0.1285, 0.7791], ["Y", 0.4492, 0.0571, 0.8159], ["Lu", 0.5466, 0.2981, 0.8726], ["O", 0.9793, 0.0118, 0.7715], ["Lu", 0.5715, 0.9705, 0.7529], ["Lu", 0.5621, 0.6206, 0.8673]]}, "structure_after_r2scan": {"lattice_angstrom": [[9.567, 5.524, 0.0], [-9.567, 5.524, 0.0], [0.0, 0.0, 45.445]], "sites_fractional": [["Ga", 0.9936, 0.5009, 0.6191], ["Ga", 0.1624, 0.8395, 0.6164], ["Ga", 0.9895, 0.9943, 0.6155], ["Ga", 0.164, 0.3319, 0.6171], ["Ga", 0.3181, 0.6624, 0.618], ["Ga", 0.3314, 0.1709, 0.6193], ["Ga", 0.4935, 0.4987, 0.6149], ["Ga", 0.6582, 0.8289, 0.6166], ["Ga", 0.4915, 0.9945, 0.6173], ["Ga", 0.6602, 0.3301, 0.6179], ["Ga", 0.8309, 0.6639, 0.618], ["Ga", 0.824, 0.1611, 0.6184], ["N", 0.156, 0.6672, 0.6032], ["N", 0.3311, 0.0049, 0.6034], ["N", 0.1612, 0.1637, 0.6035], ["N", 0.3259, 0.5005, 0.6027], ["N", 0.4902, 0.8267, 0.6033], ["N", 0.496, 0.3322, 0.603], ["N", 0.6647, 0.6656, 0.6032], ["N", 0.8236, 0.9972, 0.6028], ["N", 0.6602, 0.1628, 0.6036], ["N", 0.8278, 0.4962, 0.6036], ["N", 0.9922, 0.8297, 0.6022], ["N", 0.9937, 0.332, 0.6052], ["Ga", 0.165, 0.6665, 0.5605], ["Ga", 0.3335, 0.0014, 0.5606], ["Ga", 0.1668, 0.1665, 0.5606], ["Ga", 0.3321, 0.5006, 0.5601], ["Ga", 0.4985, 0.8323, 0.5605], ["Ga", 0.4995, 0.3324, 0.5604], ["Ga", 0.6674, 0.667, 0.5603], ["Ga", 0.8319, 1.0, 0.5602], ["Ga", 0.6659, 0.1662, 0.5608], ["Ga", 0.8329, 0.4996, 0.5608], ["Ga", 0.9988, 0.8323, 0.56], ["Ga", 0.9989, 0.3334, 0.5613], ["N", 0.0, 0.5, 0.5462], ["N", 0.1667, 0.8333, 0.5462], ["N", 0.0, 0.0, 0.5462], ["N", 0.1667, 0.3333, 0.5462], ["N", 0.3333, 0.6667, 0.5462], ["N", 0.3333, 0.1667, 0.5462], ["N", 0.5, 0.5, 0.5462], ["N", 0.6667, 0.8333, 0.5462], ["N", 0.5, 0.0, 0.5462], ["N", 0.6667, 0.3333, 0.5462], ["N", 0.8333, 0.6667, 0.5462], ["N", 0.8333, 0.1667, 0.5462], ["Ga", 0.0, 0.5, 0.5031], ["Ga", 0.1667, 0.8333, 0.5031], ["Ga", 0.0, 0.0, 0.5031], ["Ga", 0.1667, 0.3333, 0.5031], ["Ga", 0.3333, 0.6667, 0.5031], ["Ga", 0.3333, 0.1667, 0.5031], ["Ga", 0.5, 0.5, 0.5031], ["Ga", 0.6667, 0.8333, 0.5031], ["Ga", 0.5, 0.0, 0.5031], ["Ga", 0.6667, 0.3333, 0.5031], ["Ga", 0.8333, 0.6667, 0.5031], ["Ga", 0.8333, 0.1667, 0.5031], ["N", 0.1667, 0.6667, 0.489], ["N", 0.3333, 1.0, 0.489], ["N", 0.1667, 0.1667, 0.489], ["N", 0.3333, 0.5, 0.489], ["N", 0.5, 0.8333, 0.489], ["N", 0.5, 0.3333, 0.489], ["N", 0.6667, 0.6667, 0.489], ["N", 0.8333, 1.0, 0.489], ["N", 0.6667, 0.1667, 0.489], ["N", 0.8333, 0.5, 0.489], ["N", 0.0, 0.8333, 0.489], ["N", 1.0, 0.3333, 0.489], ["Ga", 0.1667, 0.6667, 0.4459], ["Ga", 0.3333, 1.0, 0.4459], ["Ga", 0.1667, 0.1667, 0.4459], ["Ga", 0.3333, 0.5, 0.4459], ["Ga", 0.5, 0.8333, 0.4459], ["Ga", 0.5, 0.3333, 0.4459], ["Ga", 0.6667, 0.6667, 0.4459], ["Ga", 0.8333, 1.0, 0.4459], ["Ga", 0.6667, 0.1667, 0.4459], ["Ga", 0.8333, 0.5, 0.4459], ["Ga", 0.0, 0.8333, 0.4459], ["Ga", 1.0, 0.3333, 0.4459], ["N", 0.0, 0.5, 0.4319], ["N", 0.1667, 0.8333, 0.4319], ["N", 0.0, 0.0, 0.4319], ["N", 0.1667, 0.3333, 0.4319], ["N", 0.3333, 0.6667, 0.4319], ["N", 0.3333, 0.1667, 0.4319], ["N", 0.5, 0.5, 0.4319], ["N", 0.6667, 0.8333, 0.4319], ["N", 0.5, 0.0, 0.4319], ["N", 0.6667, 0.3333, 0.4319], ["N", 0.8333, 0.6667, 0.4319], ["N", 0.8333, 0.1667, 0.4319], ["Ga", 0.0, 0.5, 0.3888], ["Ga", 0.1667, 0.8333, 0.3888], ["Ga", 0.0, 0.0, 0.3888], ["Ga", 0.1667, 0.3333, 0.3888], ["Ga", 0.3333, 0.6667, 0.3888], ["Ga", 0.3333, 0.1667, 0.3888], ["Ga", 0.5, 0.5, 0.3888], ["Ga", 0.6667, 0.8333, 0.3888], ["Ga", 0.5, 0.0, 0.3888], ["Ga", 0.6667, 0.3333, 0.3888], ["Ga", 0.8333, 0.6667, 0.3888], ["Ga", 0.8333, 0.1667, 0.3888], ["N", 0.1667, 0.6667, 0.3747], ["N", 0.3333, 1.0, 0.3747], ["N", 0.1667, 0.1667, 0.3747], ["N", 0.3333, 0.5, 0.3747], ["N", 0.5, 0.8333, 0.3747], ["N", 0.5, 0.3333, 0.3747], ["N", 0.6667, 0.6667, 0.3747], ["N", 0.8333, 1.0, 0.3747], ["N", 0.6667, 0.1667, 0.3747], ["N", 0.8333, 0.5, 0.3747], ["N", 0.0, 0.8333, 0.3747], ["N", 1.0, 0.3333, 0.3747], ["H", 0.3333, 1.0, 0.3523], ["H", 0.1667, 0.1667, 0.3523], ["H", 0.3333, 0.5, 0.3523], ["H", 0.5, 0.8333, 0.3523], ["H", 0.6667, 0.6667, 0.3523], ["H", 0.6667, 0.1667, 0.3523], ["H", 0.8333, 0.5, 0.3523], ["H", 0.0, 0.8333, 0.3523], ["H", 1.0, 0.3333, 0.3523], ["Ga", 0.0066, 0.5004, 0.9993], ["Ga", 0.174, 0.8378, 0.0007], ["Ga", 0.0047, 0.0015, 0.0073], ["Ga", 0.1789, 0.3402, 0.999], ["Ga", 0.3366, 0.6697, 0.9967], ["Ga", 0.3386, 0.1663, 0.9997], ["Ga", 0.5061, 0.5024, 0.9973], ["Ga", 0.6691, 0.8322, 0.0], ["Ga", 0.5086, 0.0018, 0.9988], ["Ga", 0.6717, 0.3351, 0.0073], ["Ga", 0.8402, 0.6662, 0.9978], ["Ga", 0.8488, 0.1754, 0.9997], ["N", 0.1708, 0.6691, 0.0138], ["N", 0.3435, 0.0037, 0.0144], ["N", 0.1728, 0.1691, 0.0142], ["N", 0.343, 0.5058, 0.0135], ["N", 0.5044, 0.8357, 0.0138], ["N", 0.5039, 0.3357, 0.014], ["N", 0.674, 0.6674, 0.0131], ["N", 0.8368, 0.002, 0.0141], ["N", 0.6764, 0.1689, 0.0137], ["N", 0.8398, 0.5005, 0.0147], ["N", 0.0038, 0.834, 0.0145], ["N", 0.0114, 0.3371, 0.0146], ["Ga", 0.1681, 0.6667, 0.0564], ["Ga", 0.335, 0.0003, 0.0569], ["Ga", 0.1689, 0.1692, 0.0576], ["Ga", 0.3351, 0.502, 0.0561], ["Ga", 0.4992, 0.8327, 0.0564], ["Ga", 0.4989, 0.3345, 0.0575], ["Ga", 0.6673, 0.6661, 0.0561], ["Ga", 0.8318, 0.9998, 0.0577], ["Ga", 0.6673, 0.1648, 0.0575], ["Ga", 0.8363, 0.502, 0.0577], ["Ga", 0.0002, 0.8314, 0.0577], ["Ga", 0.0021, 0.3345, 0.057], ["N", 0.0, 0.5, 0.0712], ["N", 0.1667, 0.8333, 0.0712], ["N", 0.0, 0.0, 0.0712], ["N", 0.1667, 0.3333, 0.0712], ["N", 0.3333, 0.6667, 0.0712], ["N", 0.3333, 0.1667, 0.0712], ["N", 0.5, 0.5, 0.0712], ["N", 0.6667, 0.8333, 0.0712], ["N", 0.5, 0.0, 0.0712], ["N", 0.6667, 0.3333, 0.0712], ["N", 0.8333, 0.6667, 0.0712], ["N", 0.8333, 0.1667, 0.0712], ["Ga", 0.0, 0.5, 0.1143], ["Ga", 0.1667, 0.8333, 0.1143], ["Ga", 0.0, 0.0, 0.1143], ["Ga", 0.1667, 0.3333, 0.1143], ["Ga", 0.3333, 0.6667, 0.1143], ["Ga", 0.3333, 0.1667, 0.1143], ["Ga", 0.5, 0.5, 0.1143], ["Ga", 0.6667, 0.8333, 0.1143], ["Ga", 0.5, 0.0, 0.1143], ["Ga", 0.6667, 0.3333, 0.1143], ["Ga", 0.8333, 0.6667, 0.1143], ["Ga", 0.8333, 0.1667, 0.1143], ["N", 0.1667, 0.6667, 0.1284], ["N", 0.3333, 1.0, 0.1284], ["N", 0.1667, 0.1667, 0.1284], ["N", 0.3333, 0.5, 0.1284], ["N", 0.5, 0.8333, 0.1284], ["N", 0.5, 0.3333, 0.1284], ["N", 0.6667, 0.6667, 0.1284], ["N", 0.8333, 1.0, 0.1284], ["N", 0.6667, 0.1667, 0.1284], ["N", 0.8333, 0.5, 0.1284], ["N", 0.0, 0.8333, 0.1284], ["N", 1.0, 0.3333, 0.1284], ["Ga", 0.1667, 0.6667, 0.1714], ["Ga", 0.3333, 1.0, 0.1714], ["Ga", 0.1667, 0.1667, 0.1714], ["Ga", 0.3333, 0.5, 0.1714], ["Ga", 0.5, 0.8333, 0.1714], ["Ga", 0.5, 0.3333, 0.1714], ["Ga", 0.6667, 0.6667, 0.1714], ["Ga", 0.8333, 1.0, 0.1714], ["Ga", 0.6667, 0.1667, 0.1714], ["Ga", 0.8333, 0.5, 0.1714], ["Ga", 0.0, 0.8333, 0.1714], ["Ga", 1.0, 0.3333, 0.1714], ["N", 0.0, 0.5, 0.1855], ["N", 0.1667, 0.8333, 0.1855], ["N", 0.0, 0.0, 0.1855], ["N", 0.1667, 0.3333, 0.1855], ["N", 0.3333, 0.6667, 0.1855], ["N", 0.3333, 0.1667, 0.1855], ["N", 0.5, 0.5, 0.1855], ["N", 0.6667, 0.8333, 0.1855], ["N", 0.5, 0.0, 0.1855], ["N", 0.6667, 0.3333, 0.1855], ["N", 0.8333, 0.6667, 0.1855], ["N", 0.8333, 0.1667, 0.1855], ["Ga", 0.0, 0.5, 0.2286], ["Ga", 0.1667, 0.8333, 0.2286], ["Ga", 0.0, 0.0, 0.2286], ["Ga", 0.1667, 0.3333, 0.2286], ["Ga", 0.3333, 0.6667, 0.2286], ["Ga", 0.3333, 0.1667, 0.2286], ["Ga", 0.5, 0.5, 0.2286], ["Ga", 0.6667, 0.8333, 0.2286], ["Ga", 0.5, 0.0, 0.2286], ["Ga", 0.6667, 0.3333, 0.2286], ["Ga", 0.8333, 0.6667, 0.2286], ["Ga", 0.8333, 0.1667, 0.2286], ["N", 0.1667, 0.6667, 0.2427], ["N", 0.3333, 1.0, 0.2427], ["N", 0.1667, 0.1667, 0.2427], ["N", 0.3333, 0.5, 0.2427], ["N", 0.5, 0.8333, 0.2427], ["N", 0.5, 0.3333, 0.2427], ["N", 0.6667, 0.6667, 0.2427], ["N", 0.8333, 1.0, 0.2427], ["N", 0.6667, 0.1667, 0.2427], ["N", 0.8333, 0.5, 0.2427], ["N", 0.0, 0.8333, 0.2427], ["N", 1.0, 0.3333, 0.2427], ["H", 0.3333, 1.0, 0.2651], ["H", 0.1667, 0.1667, 0.2651], ["H", 0.3333, 0.5, 0.2651], ["H", 0.5, 0.8333, 0.2651], ["H", 0.6667, 0.6667, 0.2651], ["H", 0.6667, 0.1667, 0.2651], ["H", 0.8333, 0.5, 0.2651], ["H", 0.0, 0.8333, 0.2651], ["H", 1.0, 0.3333, 0.2651], ["Lu", 0.804, 0.8907, 0.8013], ["O", 0.4849, 0.9733, 0.6573], ["O", 0.1818, 0.8603, 0.9612], ["O", 0.0154, 0.1334, 0.7055], ["O", 0.6026, 0.4577, 0.8418], ["O", 0.8688, 0.6474, 0.9597], ["O", 0.1187, 0.5614, 0.7747], ["Y", 0.0959, 0.2126, 0.7496], ["Y", 0.9998, 0.3218, 0.6828], ["Lu", 0.2791, 0.6071, 0.742], ["Lu", 0.1506, 0.429, 0.8081], ["O", 0.6266, 0.0962, 0.7865], ["Y", 0.6509, 0.6414, 0.6814], ["O", 0.0136, 0.4864, 0.9599], ["O", 0.2801, 0.6669, 0.6577], ["O", 0.2423, 0.8504, 0.9002], ["O", 0.9643, 0.9741, 0.6552], ["Y", 0.1124, 0.7086, 0.8066], ["O", 0.1931, 0.2568, 0.7981], ["Lu", 0.3273, 0.2947, 0.9268], ["Y", 0.2845, 0.9377, 0.7447], ["O", 0.4479, 0.8738, 0.8414], ["O", 0.822, 0.6418, 0.6588], ["O", 0.6153, 0.4658, 0.7143], ["Lu", 0.8033, 0.2339, 0.8103], ["O", 0.6693, 0.84, 0.9598], ["O", 0.4841, 0.4995, 0.6547], ["Lu", 0.3379, 0.3739, 0.6854], ["O", 0.6438, 0.8128, 0.6578], ["O", 0.8025, 0.08, 0.8928], ["O", 0.9235, 0.5893, 0.8317], ["O", 0.1356, 0.2392, 0.9015], ["O", 0.66, 0.3179, 0.6582], ["O", 0.1219, 0.4158, 0.7237], ["O", 0.375, 0.5544, 0.7758], ["O", 0.4943, 0.0996, 0.7276], ["O", 0.3454, 0.6796, 0.9572], ["Y", 0.1988, 0.9962, 0.8702], ["Y", 0.5875, 0.6223, 0.7514], ["Lu", 0.4032, 0.3599, 0.8138], ["O", 0.1059, 0.8502, 0.7747], ["O", 0.9677, 0.2782, 0.7772], ["Y", 0.7117, 0.0235, 0.9355], ["O", 0.6834, 0.7024, 0.905], ["Lu", 0.128, 0.7122, 0.6843], ["O", 0.9878, 0.3414, 0.8421], ["O", 0.7904, 0.3922, 0.7825], ["O", 0.7924, 0.7018, 0.7798], ["O", 0.8128, 0.0549, 0.8287], ["Lu", 0.4884, 0.2789, 0.7442], ["Lu", 0.4599, 0.7947, 0.6819], ["O", 0.6406, 0.7754, 0.8353], ["Y", 0.0525, 0.3486, 0.9313], ["Lu", 0.2898, 0.7156, 0.8745], ["O", 0.3741, 0.8374, 0.7759], ["Lu", 0.7441, 0.5244, 0.8052], ["O", 0.0393, 0.0111, 0.8438], ["O", 0.1109, 0.5337, 0.8996], ["O", 0.518, 0.4994, 0.9569], ["O", 0.2016, 0.3407, 0.9593], ["Lu", 0.1433, 0.0358, 0.68], ["O", 0.3455, 0.1655, 0.9601], ["O", 0.5358, 0.0271, 0.958], ["Lu", 0.6469, 0.9547, 0.8594], ["O", 0.2999, 0.2487, 0.7256], ["Y", 0.8187, 0.9743, 0.6877], ["O", 0.3756, 0.5132, 0.8358], ["Y", 0.6203, 0.14, 0.686], ["O", 0.3257, 0.1948, 0.66], ["O", 0.8171, 0.3094, 0.7101], ["O", 0.3042, 0.7798, 0.7148], ["Y", 0.0707, 0.675, 0.9329], ["O", 0.4518, 0.6143, 0.7114], ["Lu", 0.5119, 0.672, 0.9343], ["O", 0.9285, 0.6461, 0.899], ["O", 0.8756, 0.1789, 0.9597], ["O", 0.1582, 0.8703, 0.6559], ["O", 0.4805, 0.7511, 0.892], ["O", 0.6226, 0.8205, 0.775], ["Y", 0.9891, 0.1611, 0.8631], ["O", 0.1198, 0.8958, 0.7135], ["Lu", 0.9418, 0.7915, 0.7424], ["Y", 0.9188, 0.4811, 0.8717], ["O", 0.2181, 0.9055, 0.8309], ["O", 0.6314, 0.1711, 0.8461], ["O", 0.548, 0.4346, 0.7783], ["O", 0.7278, 0.37, 0.8984], ["O", 0.4902, 0.4302, 0.8982], ["Lu", 0.3539, 0.0021, 0.9362], ["O", 0.6349, 0.9646, 0.7084], ["O", 0.9868, 0.5039, 0.6614], ["O", 0.7709, 0.7858, 0.718], ["O", 0.9576, 0.6095, 0.7215], ["O", 0.8155, 0.1479, 0.6598], ["Lu", 0.9344, 0.4225, 0.7493], ["O", 0.2231, 0.628, 0.8314], ["O", 0.3608, 0.1763, 0.8402], ["O", 0.1715, 0.339, 0.6577], ["Lu", 0.7998, 0.4749, 0.6879], ["Y", 0.7267, 0.5507, 0.9222], ["Lu", 0.443, 0.7179, 0.8098], ["O", 0.3654, 0.1403, 0.9018], ["Lu", 0.1522, 0.0379, 0.8022], ["O", 0.3541, 0.1195, 0.7787], ["Y", 0.4478, 0.0445, 0.8156], ["Lu", 0.5424, 0.2823, 0.8726], ["O", 0.9807, 0.9994, 0.7708], ["Lu", 0.573, 0.9607, 0.7529], ["Lu", 0.5559, 0.6034, 0.8667]]}, "definitions": "The barrier for holes is the channel's valence edge less the insulator's, and that for electrons is the insulator's conduction edge less the channel's. By our own rule, the glass's valence edge passes over one filled level for every 20 anions, which in oxides usually puts it 0.2 to 0.7 eV under the highest, and with nitrogen can put it further. Its conduction edge passes over up to as many empty levels that are spread over fewer than ten atoms.", "notes_on_the_results": {"caveats": ["Half or more of this design's stacks partly crystallised, so its mean barriers aren't those of a wholly amorphous insulator."]}, "run_times": ["r²SCAN and HSE06 on the channel's crystal (4 atoms): 11 s on 16 vCPUs (Intel Xeon).", "melt, quench and vibrations of the glass with PET-MAD, 6 runs (100 atoms): 1,246 to 2,812 s each on 4 vCPUs (AMD EPYC).", "r²SCAN relaxation of the glass in the DFT code, 6 runs (100 atoms): 221 to 1,727 s each on 16 vCPUs (AMD EPYC, Intel Xeon).", "levels of the glass in the DFT code, once with HSE06 and twice with dielectric-dependent PBE0, 6 runs (100 atoms): 574 to 1,264 s each on 16 vCPUs (Intel Xeon).", "melt and quench of the insulator on the channel with PET-MAD, 10 runs (277 atoms): 1,015 to 1,578 s each on 16 vCPUs (AMD EPYC).", "r²SCAN relaxation of the stack in the DFT code, 10 runs (367 atoms): 372 to 1,141 s each on 16 vCPUs (Intel Xeon)."]}